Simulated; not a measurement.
{"formula": "Fe3Ga2", "space_group": "R-3m", "property": "magnetic moments under pressure", "method": {"name": "r²SCAN, from cells of slightly less and more volume with the shape and atoms relaxed, at 0 K", "program": "dft", "known_error": "In our tests of r²SCAN on three strongly magnetic metals, the net moment's fall with pressure was within 12% of the measured one in two of them, but three times too small in YFe₂, and in 29 crystals whose d ln m/d ln V was 1 or more, another meta-GGA found no magnetic order in half, and typically differed by a factor of two in the rest."}, "notes": ["The remaining notes are on the crystal's structure and ground state.", "r²SCAN puts the magnetic metals Cr, Fe and Co too low in energy beside many of their compounds, so one that has been made can seem unstable, most of all where that element is among its competing phases.", "r²SCAN can give a metal moments that are too large, or that the real one lacks, and can choose the wrong order."], "caution": "Some of these results are doubtful; see the notes after them.", "structure": {"cell": {"a": 4.134, "c": 12.832}, "sites": [["Fe", "3a", 0, 0, 0], ["Fe", "6c", 0, 0, 0.1918], ["Ga", "6c", 0, 0, 0.3993]], "relaxed_in": "r²SCAN", "starting_structure": "a calculated one from the Alexandria database"}, "values": {"log_moment_slope_with_log_volume": 0.63, "hydrostatic_bulk_modulus_GPa": 145}, "ground_state": {"method": "r²SCAN", "program": "dft", "energy_above_hull_meV_per_atom": 50, "magnetic_order": "ferromagnetic"}, "notes_on_the_results": {"notes": ["With 2% less and more volume (steps of 0.02 in ln V), and the shape and atoms relaxed, in the same magnetic order, the pressure changes by +3.04 and −2.77 GPa, which is a bulk modulus of 145 GPa. Each 1% of volume changes a by 0.31% and c by 0.38%.", "The integral of the spin density's size, which is 1.72 μB per atom, changes by −1.28% when squeezed and by +1.24% when stretched, so d ln m/d ln V is 0.63. The net moment changes by −0.075 and +0.070 μB per formula unit.", "Its elastic constants didn't settle whether the structure is mechanically stable, and these results are for it with its symmetry kept."]}, "run_times": {"this_property": ["r²SCAN relaxation in a fixed cell, 5 runs (5 atoms, 1,600 k-points, spin-polarised): from 20 s (1 step) to 53 s (3 steps) on 16 vCPUs, summing to 3.0 min."]}}